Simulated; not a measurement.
{"formula": "Ca2Ga", "space_group": "Pnma", "property": "electric field gradients and quadrupole couplings", "method": {"name": "r²SCAN", "program": "dft", "known_error": "In our tests on 74 crystals, 83 quadrupole couplings of various elements lay typically 10% from the measured ones, and within 25% four times in five, though small ones can be far off."}, "notes": ["The gradients are for atoms at rest. Vzz is the tensor's principal value of largest size. A coupling is the size of eQVzz/h, for the isotope's tabulated quadrupole moment Q (Stone, IAEA, INDC(NDS)-0833, 2021). A site's number counts its element's sites in the structure's order."], "caution": "Some of these results are doubtful; see the notes after them.", "values": {"sites": {"Ca1": {"Vzz_1e21_V_per_m2": 0.83, "asymmetry": 0.11, "isotope": "43Ca", "quadrupole_coupling_size_MHz": 0.82, "highest_NQR_line_MHz": 0.175}, "Ca2": {"Vzz_1e21_V_per_m2": 1.65, "asymmetry": 0.31, "isotope": "43Ca", "quadrupole_coupling_size_MHz": 1.63, "highest_NQR_line_MHz": 0.345}, "Ga": {"Vzz_1e21_V_per_m2": 7.35, "asymmetry": 0.56, "Vzz_axis": "at 87° to its shortest bond (to Ca)", "isotope": "69Ga", "quadrupole_coupling_size_MHz": 30.4, "highest_NQR_line_MHz": 16.0}}}, "structure": {"cell": {"a": 7.174, "b": 5.118, "c": 9.506}, "sites": [["Ca", "4c", 0.0279, 0.25, 0.1878], ["Ca", "4c", 0.1623, 0.25, 0.5699], ["Ga", "4c", 0.2337, 0.25, 0.8894]], "relaxed_in": "r²SCAN", "starting_structure": "a calculated one from the Alexandria database"}, "ground_state": {"method": "r²SCAN", "program": "dft", "energy_above_hull_meV_per_atom": 21, "magnetic_order": "none"}, "notes_on_the_results": {"notes": ["By Löwdin's projections, Ga's p orbital along the axis of Vzz holds 0.82 electrons, and the two across it 1.03 each on average. These counts move charge from anions to cations, so they compare only between sites with like neighbours, and to about 0.03 electron. In our tests such counts followed large changes of a gradient, but not always those of about 10%.", "At Ca1 and Ca2, a coarser mesh of k-points may change the gradient by up to a quarter, or by 0.04 × 10²¹ V/m² where it is small."]}, "run_times": {"this_property": ["r²SCAN single point with electric field gradients, 2 runs (12 atoms): 10 s (280 k-points) and 19 s (540 k-points) on 16 vCPUs (AMD EPYC).", "r²SCAN single point (12 atoms, 280 k-points): 15 s on 16 vCPUs (AMD EPYC).", "Together these used 12 vCPU-minutes."]}}